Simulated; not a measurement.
{"formula": "SrZn2Sb2", "space_group": "Amm2", "property": "optical response and colour of a metal", "method": {"name": "r²SCAN+rVV10", "program": "dft", "known_error": "In our tests on 21 metals, its reflectance near 633 nm missed the measured one by 4 percentage points in the median, but by 19 to 28 in copper, TiN and AuAl₂, and in an earlier test by 38 in VN."}, "notes": ["The spectrum is that of independent particles, without local fields or spin–orbit coupling. The free electrons' damping isn't calculated, but taken as 0.1 eV. The transitions between bands are smeared by 0.1 eV, and their lifetimes, which would smooth peaks and dips, are left out.", "A reflectance is a flat surface's at normal incidence, and the colour is that of its mirror reflection in daylight. They and ε are means over polarisations. The film is free-standing and has that mean ε, and the sunlight is AM1.5G. The sphere is far smaller than the wavelength, and a value for a range is a mean over photon energy."], "caution": "Some of these results are doubtful; see the notes after them.", "structure": {"cell": {"a": 4.409, "b": 4.372, "c": 14.129}, "sites": [["Sr", "2a", 0, 0, 0], ["Zn", "2a", 0, 0, 0.2905], ["Zn", "2b", 0.5, 0, 0.7862], ["Sb", "2a", 0, 0, 0.68], ["Sb", "2b", 0.5, 0, 0.4116]], "relaxed_in": "r²SCAN+rVV10", "starting_structure": "a calculated one from the Alexandria database"}, "values": {"unscreened_plasma_energy_of_free_electrons_eV": null, "polarisation_of_plasmon_and_onset": "none, as they are those of the mean ε", "lowest_plasmon_eV": null, "interband_onset_eV": null, "reflectance_percent": {"450 nm": 50, "550 nm": 43, "633 nm": 39, "650 nm": 39}, "permittivity_at_633_nm": {"ε1": 18, "ε2": 3.8}, "interband_ε2": {"0.5 eV": 2.9, "0.75 eV": 1.9, "1 eV": 1.1, "1.25 eV": 0.89, "1.5 eV": 2.1, "2 eV": 4.0, "3 eV": 23, "5 eV": 9.4}, "colour_CIELAB": {"L*": 72, "a*": -1, "b*": -7, "C*": 7}, "sunlight_absorbed_by_an_opaque_piece_percent": 61, "daylight_through_a_10_nm_film_percent": 32, "width_of_hyperbolic_range_eV": 0.0, "absorption_of_a_small_sphere_in_water_um2_per_um3": {"400 to 700 nm": 4.6, "700 to 1350 nm": 0.73}, "mean_interband_ε2_from_800_to_2500_nm": 1.6}, "ground_state": {"method": "r²SCAN+rVV10", "program": "dft", "energy_above_hull_meV_per_atom": 65, "magnetic_order": "none"}, "notes_on_the_results": {"notes": ["In this method it is a semimetal, whose few free carriers depend on how the Fermi level is smeared. Their plasma energy comes out about 1.0 eV (1.3 along a, 1.2 along b and 0.4 along c), which is too rough to count as a value, and the plasmon gets none either.", "Up to 8 eV, the mean ε₂ of the transitions between bands has a local peak of 23 at 3.0 eV. It is already over 1 at 0.3 eV, the lowest energy that is looked at, so no onset is given. But it falls under 1 higher up. Counting only energies below 5 eV, it stays there longest from 1.07 eV, and that stretch ends at 1.35 eV.", "The absorption of a small sphere of it in water has no strong, clear peak between 0.5 and 5 eV, but rises to 53 μm² per μm³ by 5 eV. The sphere's plasmon needs ε₁ near −3.5 and a small ε₂.", "From 3.58 eV to 3.94 eV, ε₁ is negative for one polarisation and positive for another, and that is the widest of several such stretches. But to count as hyperbolic it has to be larger in size than ε₂ in both, and no such range is 0.05 eV wide. Within that stretch it comes nearest at 3.68 eV, where ε is −3.5 + 23i along a, 2.8 + 21i along b and 3.6 + 23i along c.", "The remaining notes are on the crystal's structure and ground state.", "The crystal lies 65 meV per atom above another structure of this formula, a measured one (COD 7221361) in space group P-3m1.", "The ground state's bands, in r²SCAN+rVV10, touch or overlap only slightly, and that functional can close a real gap."]}, "run_times": {"this_property": ["r²SCAN+rVV10 single point with independent-particle optics (5 atoms, 450 k-points, 225-point k-mesh for the optics, 76 bands, k·p interpolation between the k-points): 59 s on 4 vCPUs (Intel Xeon)."]}}